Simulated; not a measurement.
{"formula": "C18H12N4O4", "space_group": "P-1", "property": "spin–orbit splittings at the band edges", "method": {"name": "r²SCAN with spin–orbit coupling", "program": "dft", "known_error": "In our tests on 11 semiconductors with no atom heavier than tellurium, r²SCAN's split-off energies were typically 5% under the measured ones (in Carrier and Wei, arXiv:cond-mat/0403409), while its gaps are usually too narrow, and its spin splittings have had only one test against measurement (Sakano et al., arXiv:1205.3005)."}, "notes": ["The bands, and so the gap, were made self-consistent with spin–orbit coupling, with no atom moved.", "The crystal has an inversion, which with time reversal keeps every level twofold, so no band's spins are split.", "Coordinates of k are in the reciprocal axes of the conventional cell.", "The remaining notes are on the crystal's structure and ground state.", "In a crystal of molecules, the gap in r²SCAN+rVV10 was typically 35 to 45% narrower than by G₀W₀ in our tests."], "structure": {"cell": {"a": 7.238, "b": 8.963, "c": 12.708, "alpha": 100.6, "beta": 93.98, "gamma": 116.46}, "sites": [["C", "2i", 0.1333, -0.0013, 0.2241], ["C", "2i", 0.1415, 0.9046, 0.298], ["C", "2i", 0.2005, 0.1738, 0.2619], ["C", "2i", 0.2103, 0.9779, 0.4091], ["C", "2i", 0.2156, 0.4382, 0.1998], ["C", "2i", 0.2136, 0.8719, 0.4867], ["C", "2i", 0.2263, 0.2666, 0.0794], ["C", "2i", 0.2476, 0.5383, 0.6415], ["C", "2i", 0.2614, 0.5369, 0.0188], ["C", "2i", 0.2626, 0.4764, 0.91], ["C", "2i", 0.2706, 0.2527, 0.3721], ["C", "2i", 0.2732, 0.1543, 0.4447], ["C", "2i", 0.2743, 0.6981, 0.0555], ["C", "2i", 0.2735, 0.5782, 0.8375], ["C", "2i", 0.2839, 0.7963, 0.9814], ["C", "2i", 0.2837, 0.7404, 0.8714], ["C", "2i", 0.2968, 0.8495, 0.7935], ["C", "2i", 0.3508, 0.2053, 0.6413], ["H", "2i", 0.0971, 0.8581, 0.5399], ["H", "2i", 0.0733, 0.9379, 0.1386], ["H", "2i", 0.0903, 0.7684, 0.2694], ["H", "2i", 0.1664, 0.7826, 0.7248], ["H", "2i", 0.1803, 0.7438, 0.4432], ["H", "2i", 0.2564, 0.3527, 0.8809], ["H", "2i", 0.2792, 0.7461, 0.1407], ["H", "2i", 0.294, 0.9665, 0.8337], ["H", "2i", 0.2939, 0.9219, 0.0094], ["H", "2i", 0.3209, 0.3883, 0.4024], ["H", "2i", 0.3656, 0.9287, 0.54], ["H", "2i", 0.4411, 0.8868, 0.759], ["O", "2i", 0.2021, 0.5373, 0.2717], ["O", "2i", 0.2278, 0.1625, 0.0066], ["O", "2i", 0.2249, 0.5466, 0.5512], ["O", "2i", 0.3703, 0.1941, 0.7313], ["N", "2i", 0.1973, 0.2718, 0.1888], ["N", "2i", 0.2483, 0.4343, 0.0911], ["N", "2i", 0.2757, 0.5124, 0.7298], ["N", "2i", 0.3405, 0.2383, 0.5541]], "relaxed_in": "r²SCAN+rVV10", "starting_structure": "a measured one from the Crystallography Open Database"}, "values": {"r²SCAN_gap_without_the_coupling_eV": 3.28, "r²SCAN_gap_with_the_coupling_eV": 3.28, "valence_top_at": "zone-boundary point k = (0.5, −0.5, 0.5)", "conduction_bottom_at": "near k = (0.17, −0.5, 0.33)", "valence_spin_splitting_meV": 0, "valence_spin_splitting_coefficient_α_eV_Å": 0, "conduction_spin_splitting_meV": 0, "conduction_spin_splitting_coefficient_α_eV_Å": 0}, "ground_state": {"method": "r²SCAN+rVV10", "program": "dft", "energy_above_hull_meV_per_atom": 252, "magnetic_order": "none"}, "notes_on_the_results": {"notes": ["Without the coupling, neither edge is a threefold level that lies clear of the other bands, so no split-off energy is given.", "The remaining notes are on the crystal's structure and ground state.", "Its volume ends 7% smaller than in the measured structure from which it began. The calculation leaves out thermal and zero-point expansion."]}, "run_times": {"this_property": ["r²SCAN single point, 2 runs (76 atoms): 7 s (18 k-points) and 63 s (75 k-points) on 16 vCPUs.", "r²SCAN single point with band energies, 3 runs (76 atoms, 18 k-points): from 10 s (bands at 15 k-points) to 58 s (bands at 60 k-points) on 16 vCPUs, summing to 98 s.", "r²SCAN+SOC single point with band energies (76 atoms, 18 k-points, with a search for the band edges over many further k-points): 26 s on 16 vCPUs (AMD EPYC).", "Together these used 52 vCPU-minutes."]}}